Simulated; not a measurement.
{"formula": "Sr2InSn5", "space_group": "Immm", "property": "optical response and colour of a metal", "method": {"name": "r²SCAN", "program": "dft", "known_error": "In our tests on 21 metals, its reflectance near 633 nm missed the measured one by 4 percentage points in the median, but by 19 to 28 in copper, TiN and AuAl₂, and in an earlier test by 38 in VN."}, "notes": ["The spectrum is that of independent particles, without local fields or spin–orbit coupling. The free electrons' damping isn't calculated, but taken as 0.1 eV. The transitions between bands are smeared by 0.1 eV, and their lifetimes, which would smooth peaks and dips, are left out.", "A reflectance is a flat surface's at normal incidence, and the colour is that of its mirror reflection in daylight. They and ε are means over polarisations. The film is free-standing and has that mean ε, and the sunlight is AM1.5G. The sphere is far smaller than the wavelength, and a value for a range is a mean over photon energy.", "The lowest plasmon is taken as the first energy at which ε₁ rises through zero with an ε₂ under 2, or under 5 if that zero is sharp. The strongest peak of energy loss can lie far higher. Over 8 eV ε₁ often grazes zero, so the plasmon can be many eV wide, and another zero could have counted. Its energy hasn't been tested against measurement.", "The remaining notes are on the crystal's structure and ground state.", "r²SCAN puts grey tin, the reference for Sn, about 0.1 eV per atom too far below white tin, the metal (against the real difference in Mehl et al., arXiv:2010.07168). So a metal's formation energy can be about 0.1 eV too high for each Sn atom, as our fit to measured intermetallics also finds, with a wide scatter. That changes its energy above the hull only where elemental Sn is a competing phase."], "values": {"unscreened_plasma_energy_of_free_electrons_eV": 6.46, "least_unscreened_plasma_energy_over_polarisations_eV": 6.13, "polarisation_of_plasmon_and_onset": "along b", "lowest_plasmon_eV": 12.35, "interband_onset_eV": null, "reflectance_percent": {"450 nm": 73, "550 nm": 79, "633 nm": 81, "650 nm": 81}, "permittivity_at_633_nm": {"ε1": -23, "ε2": 16}, "interband_ε2": {"0.5 eV": 94, "0.75 eV": 49, "1 eV": 47, "1.25 eV": 39, "1.5 eV": 30, "2 eV": 15, "3 eV": 6.9, "5 eV": 5.2}, "plasmonic_quality_−ε1/ε2_at_633_nm": 1.4, "colour_CIELAB": {"L*": 91, "a*": -1, "b*": 5, "C*": 5}, "sunlight_absorbed_by_an_opaque_piece_percent": 21, "daylight_through_a_10_nm_film_percent": 25, "width_of_hyperbolic_range_eV": 0.0, "absorption_of_a_small_sphere_in_water_um2_per_um3": {"400 to 700 nm": 15, "700 to 1350 nm": 2.3}, "mean_interband_ε2_from_800_to_2500_nm": 47}, "structure": {"cell": {"a": 6.322, "b": 6.71, "c": 10.772}, "sites": [["Sr", "4g", 0, 0.2517, 0], ["In", "2b", 0, 0.5, 0.5], ["Sn", "2c", 0.5, 0.5, 0], ["Sn", "8m", 0.2504, 0, 0.2482]], "relaxed_in": "r²SCAN", "starting_structure": "a calculated one from the Alexandria database"}, "ground_state": {"method": "r²SCAN", "program": "dft", "energy_above_hull_meV_per_atom": 123, "magnetic_order": "none"}, "notes_on_the_results": {"notes": ["The free electrons' plasma energy is 6.46 eV (6.2 along a, 7.1 along b and 6.1 along c). The plasmon is given for light polarised along b, where the crystal conducts best. With the transitions between bands, the lowest plasmon lies at 12.35 eV, where that polarisation's ε₁ rises through zero and ε₂, with the free electrons' part, is 0.37.", "For light polarised along b, the ε₂ of the transitions between bands is already over 1 at 0.3 eV, the lowest energy that is looked at, so no onset is given. A clear window, in which it stays under 1 just above the plasmon, is looked for only where the plasmon lies under 5 eV.", "At 633 nm, depending on the polarisation, it reflects 80% along a, 85% along b and 77% along c, a contrast of 8 points.", "The absorption of a small sphere of it in water has no strong, clear peak between 0.5 and 5 eV, but rises to 100 μm² per μm³ by 5 eV. The sphere's plasmon needs ε₁ near −3.5 and a small ε₂."]}, "run_times": {"this_property": ["r²SCAN single point with independent-particle optics (8 atoms, 245 k-points, 126 bands, k·p interpolation between the k-points): 1.7 min on 4 vCPUs (AMD EPYC)."]}}